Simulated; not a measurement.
{"formula": "Ba5Sn3", "space_group": "I4/mcm", "property": "phonon-limited electrical resistivity", "method": {"name": "An attempt at harmonic phonons and their coupling to the electrons by linear response in r²SCAN, without spin–orbit coupling", "program": "dft", "known_error": "In our tests, several metals that have been made had an imaginary phonon in PBEsol, and of the 48 that didn't, three had one in r²SCAN."}, "values": {"resistivity_300K_microohm_cm": null}, "structure": {"cell": {"a": 9.07, "c": 17.177}, "sites": [["Ba", "4c", 0, 0, 0], ["Ba", "16l", 0.1806, 0.6806, 0.1412], ["Sn", "4a", 0, 0, 0.25], ["Sn", "8h", 0.3857, 0.8857, 0]], "relaxed_in": "r²SCAN", "starting_structure": "a calculated one from the Materials Project"}, "ground_state": {"method": "r²SCAN", "program": "dft", "energy_above_hull_meV_per_atom": 16, "magnetic_order": "none"}, "notes_on_the_results": {"notes": ["No value is given. In r²SCAN it has an imaginary harmonic phonon, of 2.9i meV at q = (0, 0, 1) in the reciprocal axes of the cell that is given. The crystal may distort, or be held by its atoms' own motion, or the functional may be wrong. A mode this small can also come from too few k-points. In that phonon, Ba has 92% of the atoms' mean square displacement. That displacement is 74% along c and 26% in the plane of a and b. Of the mean square motion between Ba and its nearest neighbours (Sn), 3% is along the bonds and the rest across them."]}, "run_times": {"this_property": ["r²SCAN single point (16 atoms, 16 k-points): 15 s on 4 vCPUs (Intel Xeon).", "r²SCAN relaxation, 2 runs (16 atoms, 2 steps): 13 s (75 k-points) and 16 s (147 k-points) on 16 vCPUs (Intel Xeon).", "r²SCAN DFPT electron–phonon coupling with its ground state, Boltzmann resistivity and Eliashberg equations, stopped early after an imaginary phonon (16 atoms, 108 k-points, 4-point q-mesh): 11 min on 60 vCPUs (Intel Xeon).", "Together these used 11 vCPU-hours."]}}